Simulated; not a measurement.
{"formula": "Zr3Ni", "space_group": "Cmcm", "property": "optical response and colour of a metal", "method": {"name": "r²SCAN", "program": "dft", "known_error": "In our tests on 21 metals, its reflectance near 633 nm missed the measured one by 4 percentage points in the median, but by 19 to 28 in copper, TiN and AuAl₂, and in an earlier test by 38 in VN."}, "notes": ["The spectrum is that of independent particles, without local fields or spin–orbit coupling. The free electrons' damping isn't calculated, but taken as 0.1 eV. The transitions between bands are smeared by 0.1 eV, and their lifetimes, which would smooth peaks and dips, are left out.", "A reflectance is a flat surface's at normal incidence, and the colour is that of its mirror reflection in daylight. They and ε are means over polarisations. The film is free-standing and has that mean ε, and the sunlight is AM1.5G. The sphere is far smaller than the wavelength, and a value for a range is a mean over photon energy.", "The lowest plasmon is taken as the first energy at which ε₁ rises through zero with an ε₂ under 2, or under 5 if that zero is sharp. The strongest peak of energy loss can lie far higher. Over 8 eV ε₁ often grazes zero, so the plasmon can be many eV wide, and another zero could have counted. Its energy hasn't been tested against measurement."], "structure": {"cell": {"a": 3.238, "b": 10.725, "c": 9.172}, "sites": [["Zr", "4c", 0, 0.0816, 0.25], ["Zr", "8f", 0, 0.3666, 0.0522], ["Ni", "4c", 0, 0.7762, 0.25]], "relaxed_in": "r²SCAN", "starting_structure": "a calculated one from the Alexandria database"}, "values": {"unscreened_plasma_energy_of_free_electrons_eV": 2.69, "least_unscreened_plasma_energy_over_polarisations_eV": 2.31, "polarisation_of_plasmon_and_onset": "along a", "lowest_plasmon_eV": 16.04, "interband_onset_eV": null, "reflectance_percent": {"450 nm": 56, "550 nm": 60, "633 nm": 59, "650 nm": 60}, "permittivity_at_633_nm": {"ε1": -3.0, "ε2": 24}, "interband_ε2": {"0.5 eV": 78, "0.75 eV": 59, "1 eV": 50, "1.25 eV": 43, "1.5 eV": 37, "2 eV": 24, "3 eV": 16, "5 eV": 9.2}, "plasmonic_quality_−ε1/ε2_at_633_nm": 0.12, "colour_CIELAB": {"L*": 82, "a*": -2, "b*": 2, "C*": 3}, "sunlight_absorbed_by_an_opaque_piece_percent": 37, "daylight_through_a_10_nm_film_percent": 18, "width_of_hyperbolic_range_eV": 0.0, "absorption_of_a_small_sphere_in_water_um2_per_um3": {"400 to 700 nm": 14, "700 to 1350 nm": 3.7}, "mean_interband_ε2_from_800_to_2500_nm": 51}, "ground_state": {"method": "r²SCAN", "program": "dft", "energy_above_hull_meV_per_atom": 5, "magnetic_order": "none"}, "notes_on_the_results": {"notes": ["The free electrons' plasma energy is 2.69 eV (3.1 along a, 2.3 along b and 2.6 along c). The plasmon is given for light polarised along a, where the crystal conducts best. That polarisation's ε₁ first rises through zero at 0.57 eV, but with an ε₂ of 57 that is too damped to count as a plasmon. The lowest zero that is sharp, or has little loss, is the plasmon at 16.04 eV.", "For light polarised along a, the ε₂ of the transitions between bands is already over 1 at 0.3 eV, the lowest energy that is looked at, so no onset is given. A clear window, in which it stays under 1 just above the plasmon, is looked for only where the plasmon lies under 5 eV.", "At 633 nm, depending on the polarisation, it reflects 60% along a, 56% along b and 61% along c, a contrast of 5 points.", "The absorption of a small sphere of it in water has no strong, clear peak between 0.5 and 5 eV, but rises to 58 μm² per μm³ by 5 eV. The sphere's plasmon needs ε₁ near −3.5 and a small ε₂.", "From 0.50 eV to 1.54 eV, ε₁ is negative for one polarisation and positive for another, and that is the widest of several such stretches. But to count as hyperbolic it has to be larger in size than ε₂ in both, and no such range is 0.05 eV wide. Within that stretch it comes nearest at 1.16 eV, where ε is 7.4 + 49i along a, −6.9 + 46i along b and 1.7 + 47i along c."]}, "run_times": {"this_property": ["r²SCAN single point with independent-particle optics (8 atoms, 432 k-points, 216-point k-mesh for the optics, 143 bands, k·p interpolation between the k-points): 1.8 min on 4 vCPUs (AMD EPYC)."]}}